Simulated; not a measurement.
{"formula": "Sr6Zn2N", "space_group": "P2_1/c", "property": "surface energy and work function", "of": {"face": "(1 0 -2)", "termination": "Sr, with Sr at 0.61 Å and Zn at 0.75 Å beneath it as cut"}, "method": {"name": "r²SCAN on a slab", "program": "dft", "known_error": "In our r²SCAN tests on four faces of Fe and Ni, work functions were 0.25 to 1.0 eV too low, and Fe's mean surface energy matched measurement; other magnets' are untested."}, "notes": ["The slab was started in the crystal's magnetic order, and no other was tried at the face.", "The surface stress is rough: in our test on one face of a metal, it went from 0.8 to 1.9 N/m with the mesh and the thickness.", "The cut breaks 7.5 Sr–Zn (3.30 to 3.67 Å) bonds per nm², for the two new faces together.", "The slab is bare and stoichiometric. A learned potential (PET-OMat) chose its cut and starting positions, from which r²SCAN relaxed it. A reconstruction may have been missed, and no other thickness was tried.", "The remaining notes are on the crystal's structure and ground state.", "r²SCAN can give a metal moments that are too large, or that the real one lacks, and can choose the wrong order."], "structure": {"cell": {"a": 7.446, "b": 8.021, "c": 12.722, "beta": 123.44}, "sites": [["Sr", "4e", 0.1251, 0.0259, 0.2331], ["Sr", "4e", 0.2158, 0.718, 0.0523], ["Sr", "4e", 0.3388, 0.1724, 0.0499], ["Zn", "4e", 0.2848, 0.087, 0.7502], ["N", "2a", 0, 0, 0]], "relaxed_in": "r²SCAN", "starting_structure": "a calculated one from the Alexandria database", "slab": {"atoms": 36, "thickness_A": 12.0, "surface_cell": {"a": 8.02, "b": 13.22, "gamma": 90.0}}}, "values": {"surface_energy_J_per_m2": 0.48, "work_function_eV": 2.81, "tensile_surface_stress_averaged_over_directions_N_per_m": 0.2, "outer_atoms_move_out_from_slab_middle_A": {"Sr": -0.12}}, "ground_state": {"method": "r²SCAN", "program": "dft", "energy_above_hull_meV_per_atom": 14, "magnetic_order": "antiferromagnetic"}, "run_times": {"this_property": ["The learned potential PET-OMat, first guess at the structure, which DFT may not use (36 atoms): 12 s on 4 vCPUs (AMD EPYC).", "The learned potential PET-OMat, screening and relaxations of candidate slabs, 4 runs: from 72 s (at most 96 atoms, 1 face) to 4.9 min (at most 96 atoms, 8 faces) on 16 vCPUs (AMD EPYC), summing to 12 min.", "r²SCAN relaxation in a fixed cell, 6 runs (spin-polarised, cell with vacuum): from 3.5 min to 33 min (both of those: 36 atoms, 15 k-points, 5 steps) on 16 vCPUs, summing to 81 min.", "r²SCAN single point, 7 runs (36 atoms, spin-polarised): from 3.3 min to 21 min (both of those: 28 k-points, cell with vacuum) on 16 vCPUs, summing to 55 min.", "r²SCAN single point, 2 runs (72 atoms, 25 k-points, spin-polarised, cell with vacuum): 10 min each on 32 vCPUs.", "Together these used 51 vCPU-hours.", "These runs were for 6 cuts of its faces together."]}}